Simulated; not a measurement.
{"formula": "Ba3Te2S", "space_group": "Immm", "property": "effective masses", "method": {"name": "r²SCAN+rVV10 without spin–orbit coupling or phonons, as the bare bands' conductivity masses, averaged over each edge's carriers at 300 K", "program": "The DFT code and BoltzTraP2 26.3.1", "known_error": "In our tests against HSE06 with spin–orbit coupling, r²SCAN's mean masses were 8% off for the electrons of 12 semiconductors and 13% off for the holes of nine, which were mostly too light."}, "notes": ["A carrier's mass is the harmonic mean over directions.", "The distance to the next band is the least at one k-point, among the states within 0.1 eV of the edge.", "Spin–orbit coupling on its heavy atoms can change the masses markedly.", "Coordinates of k are in the reciprocal axes of the conventional cell.", "The remaining notes are on the crystal's structure and ground state.", "The gap in r²SCAN+rVV10 is typically 20 to 30% too narrow, by our tests.", "With spin–orbit coupling a gap in r²SCAN+rVV10 is usually too narrow, so it needn't be nearer the real one than the gap without."], "caution": "The crystal's structure or ground state is in some doubt; see the notes after the results.", "structure": {"cell": {"a": 4.781, "b": 6.851, "c": 14.483}, "sites": [["Ba", "2a", 0, 0, 0], ["Ba", "4i", 0, 0, 0.3485], ["Te", "4j", 0.5, 0, 0.1707], ["S", "2d", 0.5, 0, 0.5]], "relaxed_in": "r²SCAN+rVV10", "starting_structure": "a calculated one from the Alexandria database"}, "values": {"electron_mass_mₑ": 0.43, "electron_masses_by_direction_mₑ": {"along b": 0.35, "along a": 0.46, "along c": 0.53}, "electron_density_of_states_mass_mₑ": 0.9, "effective_density_of_conduction_states_at_300_K_per_cm3": 2.1e+19, "conduction_bottom_at": "zone-boundary point k = (0.5, 0, 0.5)", "distance_to_the_next_conduction_band_eV": 0.34, "hole_mass_mₑ": 0.63, "hole_masses_by_direction_mₑ": {"along a": 0.37, "along c": 0.79, "along b": 1.2}, "hole_density_of_states_mass_mₑ": 0.73, "effective_density_of_valence_states_at_300_K_per_cm3": 1.6e+19, "valence_top_at": "Γ", "distance_to_the_next_valence_band_eV": 0.0}, "ground_state": {"method": "r²SCAN+rVV10", "program": "dft", "energy_above_hull_meV_per_atom": 40, "magnetic_order": "none"}, "notes_on_the_results": {"notes": ["The remaining notes are on the crystal's structure and ground state.", "Another structure of this formula, one from OQMD in space group P-3m1, lies 12 meV per atom below the crystal."]}, "run_times": {"this_property": ["r²SCAN+rVV10 single point with band energies (6 atoms, 48 k-points, bands at 48 k-points): 11 s on 4 vCPUs (AMD EPYC).", "r²SCAN+rVV10 single point with band energies, 5 runs (6 atoms, 48 k-points): from 8 s (bands at 227 k-points) to 14 s (bands at 320 k-points) on 16 vCPUs (AMD EPYC), summing to 54 s.", "BoltzTraP2, band interpolation and Boltzmann transport (6 atoms, 5 bands, 744 irreducible k-points): 23 s on 4 vCPUs (AMD EPYC).", "Together these used 17 vCPU-minutes."]}}